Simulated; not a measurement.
{"formula": "Y4AuTe3", "space_group": "Cmmm", "property": "plasma frequency and Fermi velocity", "method": {"name": "r²SCAN+rVV10", "program": "The DFT code and BoltzTraP2 26.3.1", "known_error": "In our tests on 28 metals, its plasma frequencies missed the measured ones by 13% in the median and were mostly too high, most of all in the magnets Fe and FeSn, at 1.7 and 2.6 times the measured."}, "notes": ["BoltzTraP2 interpolated the bands from 412 irreducible k-points. The sums over the Fermi surface are at 300 K, without spin–orbit coupling. The plasma frequency is Drude's, unscreened. All electrons are taken to have one mean free path λ, which isn't calculated. Correlations that make electrons heavier are left out."], "values": {"plasma_frequency_eV": 2.71, "rms_fermi_velocity_1e5_m_per_s": 3.54, "resistivity_times_mean_free_path_1e-16_ohm_m2": 27.1, "lowest_plasma_frequency_eV": 2.33, "highest_plasma_frequency_eV": 2.92, "resistivity_times_mean_free_path_along_best_axis_1e-16_ohm_m2": 21.4, "resistivity_times_mean_free_path_along_worst_axis_1e-16_ohm_m2": 35.3}, "structure": {"cell": {"a": 8.877, "b": 12.253, "c": 4.186}, "sites": [["Y", "4g", 0.2737, 0, 0], ["Y", "4j", 0, 0.2627, 0.5], ["Au", "2c", 0.5, 0, 0.5], ["Te", "2d", 0, 0, 0.5], ["Te", "4e", 0.25, 0.25, 0]], "relaxed_in": "r²SCAN+rVV10", "starting_structure": "a calculated one from the Alexandria database"}, "ground_state": {"method": "r²SCAN+rVV10", "program": "dft", "energy_above_hull_meV_per_atom": 31, "magnetic_order": "none"}, "notes_on_the_results": {"notes": ["The plasma frequency is 2.92 eV along c, 2.83 along a and 2.33 along b, with a root mean square of 2.71. On their own k-mesh, these sums have 0.64 states per eV and atom at the Fermi level.", "The resistivity times λ is 21.4 × 10⁻¹⁶ Ω m² along c, 27.9 along a and 35.3 along b, with a harmonic mean of 27.1."]}, "run_times": {"this_property": ["r²SCAN+rVV10 single point with band energies, 5 runs (8 atoms, 224 k-points): from 9 s (bands at 65 k-points) to 20 s (bands at 320 k-points) on 16 vCPUs (AMD EPYC), summing to 71 s.", "BoltzTraP2, band interpolation and Boltzmann transport, 3 runs (8 atoms, 4 bands): from 3 s (65 irreducible k-points) to 3 s (412 irreducible k-points) on 4 vCPUs (Intel Xeon), summing to 9 s.", "Together these used 20 vCPU-minutes."]}}